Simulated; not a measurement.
{"formula": "Cs3YSc2Te6", "space_group": "C2/m", "property": "electric field gradients and quadrupole couplings", "method": {"name": "r²SCAN+rVV10", "program": "dft", "known_error": "In our tests on 74 crystals, 83 quadrupole couplings of various elements lay typically 10% from the measured ones, and within 25% four times in five, though small ones can be far off."}, "notes": ["The gradients are for atoms at rest. Vzz is the tensor's principal value of largest size. A coupling is the size of eQVzz/h, for the isotope's tabulated quadrupole moment Q (Stone, IAEA, INDC(NDS)-0833, 2021). A site's number counts its element's sites in the structure's order.", "Spin–orbit coupling is left out, which can move the gradients at and beside Te. In our tests it moved some heavy elements' by next to nothing, and Bi's in Bi₂Se₃ by over half.", "The remaining notes are on the crystal's structure and ground state.", "The gap in r²SCAN+rVV10 is typically 20 to 30% too narrow, by our tests.", "With spin–orbit coupling a gap in r²SCAN+rVV10 is usually too narrow, so it needn't be nearer the real one than the gap without."], "values": {"sites": {"Cs1": {"Vzz_1e21_V_per_m2": -12.3, "asymmetry": 0.04, "isotope": "133Cs", "quadrupole_coupling_size_MHz": 1.02, "highest_NQR_line_MHz": 0.218}, "Cs2": {"Vzz_1e21_V_per_m2": -12.1, "asymmetry": 0.01, "isotope": "133Cs", "quadrupole_coupling_size_MHz": 1.01, "highest_NQR_line_MHz": 0.216}, "Y": {"Vzz_1e21_V_per_m2": 0.67, "asymmetry": 0.45}, "Sc": {"Vzz_1e21_V_per_m2": 0.086, "asymmetry": 0.57, "Vzz_axis": "at 76° to its shortest bond (to Te)", "isotope": "45Sc", "quadrupole_coupling_size_MHz": 0.458, "highest_NQR_line_MHz": 0.095}, "Te1": {"Vzz_1e21_V_per_m2": -3.9, "asymmetry": 0.65}, "Te2": {"Vzz_1e21_V_per_m2": -3.71, "asymmetry": 0.55}}}, "structure": {"cell": {"a": 7.588, "b": 13.14, "c": 9.167, "beta": 106.03}, "sites": [["Cs", "2a", 0, 0, 0], ["Cs", "4g", 0, 0.3377, 0], ["Y", "2d", 0, 0.5, 0.5], ["Sc", "4h", 0, 0.1671, 0.5], ["Te", "4i", 0.2163, 0, 0.6838], ["Te", "8j", 0.2344, 0.3275, 0.6858]], "relaxed_in": "r²SCAN+rVV10", "starting_structure": "a calculated one from the Alexandria database"}, "ground_state": {"method": "r²SCAN+rVV10", "program": "dft", "energy_above_hull_meV_per_atom": 7, "magnetic_order": "none"}, "run_times": {"this_property": ["r²SCAN+rVV10 single point with electric field gradients (12 atoms, 100 k-points): 11 s on 16 vCPUs (Intel Xeon)."]}}